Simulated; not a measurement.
{"formula": "Sc6Pd7Al16", "space_group": "Fm-3m", "property": "surface energy and work function", "of": {"face": "(1 0 0)", "terminations": ["4 Al, with Sc at 0.31 Å beneath it as cut", "4 Al, with Sc4Pd3 at 1.49 Å beneath it as cut"]}, "method": {"name": "r²SCAN on a slab", "program": "dft", "known_error": "In our r²SCAN tests on four faces of Fe and Ni, work functions were 0.25 to 1.0 eV too low, and Fe's mean surface energy matched measurement; other magnets' are untested."}, "notes": ["The slab was started in the crystal's magnetic order, and no other was tried at the face.", "The surface stress is rough: in our test on one face of a metal, it went from 0.8 to 1.9 N/m with the mesh and the thickness.", "The cut breaks 15.6 Al–Al (2.76 Å), 15.6 Pd–Al (2.53 to 2.72 Å), 15.6 Sc–Al (2.95 to 3.14 Å), 5.2 Sc–Pd (3.18 Å) and 5.2 Sc–Sc (3.37 Å) bonds per nm², for the two new faces together.", "The slab's two sides differ, so its energy and stress are their means, and any pair of numbers is in the order of the terminations.", "The slab is bare and stoichiometric. A learned potential (PET-OMat) chose its cut and starting positions, from which r²SCAN relaxed it, with its middle held. A reconstruction may have been missed, and no other thickness was tried."], "caution": "The crystal's structure or ground state is in some doubt; see the notes after the results.", "structure": {"cell": {"a": 12.408}, "sites": [["Sc", "24e", 0.308, 0, 0], ["Pd", "4a", 0, 0, 0], ["Pd", "24d", 0, 0.25, 0.25], ["Al", "32f", 0.1202, 0.1202, 0.1202], ["Al", "32f", 0.3327, 0.3327, 0.3327]], "relaxed_in": "r²SCAN", "starting_structure": "a calculated one from the Materials Project", "slab": {"atoms": 58, "thickness_A": 12.4, "surface_cell": {"a": 8.77, "b": 8.77, "gamma": 90.0}}}, "values": {"mean_surface_energy_J_per_m2": 1.56, "work_function_eV": [4.33, 4.23], "mean_tensile_surface_stress_averaged_over_directions_N_per_m": 0.5, "outer_atoms_move_out_from_slab_middle_A": [{"Al": -0.06}, {"Al": -0.23}]}, "ground_state": {"method": "r²SCAN", "program": "dft", "energy_above_hull_meV_per_atom": 6, "magnetic_order": "ferromagnetic", "kind_of_order_is_decided_in_this_method": false}, "notes_on_the_results": {"notes": ["The remaining notes are on the crystal's structure and ground state.", "The magnetic order is undecided, since the lowest states are too close to rank with confidence. DFT often gives a metal weak moments that the real one lacks, so this one's may not be real."]}, "run_times": {"this_property": ["The learned potential PET-OMat, first guess at the structure, which DFT may not use (29 atoms): 9 s on 4 vCPUs (AMD EPYC).", "The learned potential PET-OMat, screening and relaxations of candidate slabs, 4 runs: from 68 s (at most 96 atoms, 4 faces) to 2.4 min (at most 169 atoms, 3 faces) on 16 vCPUs, summing to 7.1 min.", "r²SCAN relaxation in a fixed cell (58 atoms, 25 k-points, spin-polarised, cell with vacuum, 5 steps): 3.5 min on 16 vCPUs (AMD EPYC).", "r²SCAN single point, 4 runs (spin-polarised): from 95 s (29 atoms, 490 k-points) to 6.7 min (58 atoms, 49 k-points, cell with vacuum) on 16 vCPUs, summing to 12 min.", "r²SCAN relaxation in a fixed cell, 3 runs (spin-polarised, cell with vacuum, 5 steps): from 2.4 min (58 atoms, 25 k-points) to 8.9 min (87 atoms, 15 k-points) on 16 vCPUs (AMD EPYC), summing to 16 min.", "r²SCAN single point, 3 runs (spin-polarised, cell with vacuum): from 2.5 min (58 atoms, 49 k-points) to 8.2 min (87 atoms, 35 k-points) on 16 vCPUs (AMD EPYC), summing to 18 min.", "Together these used 15 vCPU-hours.", "These runs were for 4 cuts of its faces together."]}}